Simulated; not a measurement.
{"material": "amorphous Si₀.₉Al₀.₁O₁.₄₂N₀.₃₅ on Si₃Ge", "family": "amorphous insulators on silicon, germanium and other cubic channels", "design": {"channel": "Si3Ge", "host": "Si", "guest": "Al", "share": 0.1, "nitrogen": 0.2}, "what": "one periodic stack of amorphous Si₀.₉Al₀.₁O₁.₄₂N₀.₃₅ and Si₃Ge(001), with two interfaces", "formula": "Al5Ge24N21O82Si109", "method": "A stack is periodic, with two abrupt interfaces on Si₃Ge(001), and has no native oxide, interlayer, hydrogen or fixed charge. The insulator has just enough extra anions to take the electrons of the faces' cut bonds. The channel is an unstrained, ordered cell of eight atoms, and not a random alloy. The insulator was melted and quenched between the faces by the learned potential PET-MAD, with every mass set to 25 u, under restraints that keep the channel whole, its back bonds free of anions, the anions apart and the film unpolarised. Then r²SCAN relaxed it for up to about eight steps at one k-point, with the channel's inner planes held, and lined up the two sides by the potentials at their atoms. The insulator's edges are medians over 6 cells of the glass alone, which PET-MAD quenched and r²SCAN relaxed. They are from PBE0 with 1/ε∞ of exact exchange, in one snapshot of PET-MAD's zero-point and 300 K vibrations. The channel's edges are HSE06's at r²SCAN's lattice, with the valence edge raised as spin–orbit coupling raises r²SCAN's. The code is our DFT code, but for the channel's lattice and spin–orbit shift and the glass's ε∞, which are VASP's.", "check_against_measurements": {"summary": "This method failed its check, against internal photoemission from one group on 12 channels and photoemission from seven groups on silicon. Between channels, a change in the insulator's conduction edge over the channel's valence edge was 0.68 eV off (root mean square), where 0.5 was allowed and predicting no change gives 0.70. A change of insulator was 0.69 eV off for electrons, against 0.64, and 0.87 for holes, against 0.92. Without silica, both were about twice as far off as predicting no change. Against internal photoemission, the conduction edges of insulators other than silica lay 0.5 eV too low on silicon, on average, and 0.5 eV too high on germanium. Barriers for holes were 0.7 eV too high on average, and Al₂O₃'s and HfO₂'s on silicon 0.9 to 2.3 eV too high. Nine of the alloy channels weren't compared, SiGe among them. The channel's gap, which the barrier for electrons subtracts, is unchecked, as are the density, the permittivity and the bonds.", "properties": {}}, "caveats": ["The potential feels no long-range field, and it sets where the ions near the interface end up, and so the interface's dipole. Melting eight pairs again in r²SCAN moved their mean barriers by up to 0.7 eV, and the standard errors leave that out.", "A stack has a gap if r²SCAN gives it over 0.3 eV at its one k-point. The others are averaged in, and the mean is unsound if they are the majority.", "By our own rule, a cell is partly crystallised if its cations' strongest Bragg peak is over half a perfect crystal's. Glassy ones have 0.15 to 0.4 of it, and some lie between.", "The hybrid's gaps of these glasses can miss those of real films by about 2 eV either way. Silica's is 9.9 eV against a measured 8.9 (Afanas'ev and Stesmans, 2000)."], "against_photoemission": "This very pair wasn't compared. In the check's SiO₂ on Si, the insulator's conduction edge over the channel's valence edge is 0.11 eV below the median of 3 series of measurements (whose values span 0.2 eV), and the barrier for holes is 1.13 eV above the median of 5 series of measurements (whose values span 0.5 eV). Nitrogen moves the valence edge, and this design may miss by another amount.", "this_stack": {"electron_barrier_ev": 2.684, "hole_barrier_ev": 3.601, "r2scan_gap_at_one_k_point_ev": 0.416}, "mean_of_all_stacks": {"electron_barrier_ev": null, "hole_barrier_ev": null, "percent_with_a_gap": 40.0}, "partly_crystallised": false, "strongest_bragg_peak_of_the_cations": 0.162, "mean_atom_of_the_channel_faces": {"bonds_to_insulator_anions": 1.938, "bonds_to_insulator_cations": 0.062, "bonds_along_the_face": 0.0, "share_with_under_four_bonds": 0.062}, "largest_force_left_ev_angstrom": 0.084, "quench_ps": 13.8, "structure_from_learned_potential": {"lattice_angstrom": [[10.99, 0.0, 0.0], [0.0, 10.99, 0.0], [0.0, 0.0, 33.611]], "sites_fractional": [["Si", 0.0299, 0.0101, 0.4107], ["Si", 0.225, 0.2144, 0.4161], ["Si", 0.9912, 0.5079, 0.4022], ["Si", 0.2026, 0.6985, 0.4096], ["Si", 0.4907, 0.0102, 0.4091], ["Si", 0.8029, 0.2998, 0.4132], ["Si", 0.4919, 0.5312, 0.412], ["Si", 0.7085, 0.7303, 0.409], ["Ge", 0.1207, 0.3624, 0.3714], ["Si", 0.3631, 0.1264, 0.3689], ["Ge", 0.1207, 0.8635, 0.3686], ["Si", 0.362, 0.6256, 0.3672], ["Ge", 0.6091, 0.3648, 0.3797], ["Si", 0.8855, 0.1333, 0.3737], ["Ge", 0.6182, 0.882, 0.3692], ["Si", 0.8594, 0.6318, 0.3667], ["Si", 0.0, 0.2462, 0.3272], ["Ge", 0.2479, 0.9948, 0.3269], ["Si", 0.9919, 0.7477, 0.3263], ["Ge", 0.2459, 0.4915, 0.3273], ["Si", 0.4957, 0.2485, 0.3296], ["Ge", 0.7545, 0.0056, 0.3298], ["Si", 0.4941, 0.7516, 0.3276], ["Ge", 0.7421, 0.4938, 0.3282], ["Si", 0.1236, 0.1264, 0.2861], ["Si", 0.3764, 0.3736, 0.2861], ["Si", 0.1236, 0.6264, 0.2861], ["Si", 0.3764, 0.8736, 0.2861], ["Si", 0.6236, 0.1264, 0.2861], ["Si", 0.8764, 0.3736, 0.2861], ["Si", 0.6236, 0.6264, 0.2861], ["Si", 0.8764, 0.8736, 0.2861], ["Si", 0.9986, 0.0014, 0.2461], ["Si", 0.2514, 0.2486, 0.2461], ["Si", 0.9986, 0.5014, 0.2461], ["Si", 0.2514, 0.7486, 0.2461], ["Si", 0.4986, 0.0014, 0.2461], ["Si", 0.7514, 0.2486, 0.2461], ["Si", 0.4986, 0.5014, 0.2461], ["Si", 0.7514, 0.7486, 0.2461], ["Ge", 0.1236, 0.3736, 0.2053], ["Si", 0.3764, 0.1264, 0.2053], ["Ge", 0.1236, 0.8736, 0.2053], ["Si", 0.3764, 0.6264, 0.2053], ["Ge", 0.6236, 0.3736, 0.2053], ["Si", 0.8764, 0.1264, 0.2053], ["Ge", 0.6236, 0.8736, 0.2053], ["Si", 0.8764, 0.6264, 0.2053], ["Si", 0.9986, 0.2486, 0.1635], ["Ge", 0.2514, 0.0014, 0.1635], ["Si", 0.9986, 0.7486, 0.1635], ["Ge", 0.2514, 0.5014, 0.1635], ["Si", 0.4986, 0.2486, 0.1635], ["Ge", 0.7514, 0.0014, 0.1635], ["Si", 0.4986, 0.7486, 0.1635], ["Ge", 0.7514, 0.5014, 0.1635], ["Si", 0.1236, 0.1264, 0.1226], ["Si", 0.3764, 0.3736, 0.1226], ["Si", 0.1236, 0.6264, 0.1226], ["Si", 0.3764, 0.8736, 0.1226], ["Si", 0.6236, 0.1264, 0.1226], ["Si", 0.8764, 0.3736, 0.1226], ["Si", 0.6236, 0.6264, 0.1226], ["Si", 0.8764, 0.8736, 0.1226], ["Si", 0.9994, 0.0026, 0.0812], ["Si", 0.2538, 0.2509, 0.0826], ["Si", 0.0038, 0.5004, 0.0816], ["Si", 0.2515, 0.7512, 0.0852], ["Si", 0.5065, 0.0006, 0.0812], ["Si", 0.7497, 0.2483, 0.0847], ["Si", 0.5028, 0.5016, 0.0804], ["Si", 0.7576, 0.7449, 0.0813], ["Ge", 0.1393, 0.3817, 0.0398], ["Si", 0.393, 0.1442, 0.0431], ["Ge", 0.1371, 0.8781, 0.0432], ["Si", 0.3834, 0.6466, 0.0437], ["Ge", 0.6399, 0.3741, 0.0407], ["Si", 0.8696, 0.1311, 0.0426], ["Ge", 0.6416, 0.8756, 0.0397], ["Si", 0.8873, 0.6259, 0.0395], ["Si", 0.9879, 0.2655, 0.0062], ["Ge", 0.2897, 0.9965, 0.005], ["Si", 0.0389, 0.7379, 0.0014], ["Ge", 0.2604, 0.5368, 0.9977], ["Si", 0.5354, 0.2357, 0.9968], ["Ge", 0.7514, 0.0181, 0.9917], ["Si", 0.4827, 0.7888, 0.0008], ["Ge", 0.7612, 0.5014, 0.9945], ["O", 0.6749, 0.7159, 0.5217], ["O", 0.5294, 0.0889, 0.9098], ["O", 0.4947, 0.32, 0.9585], ["O", 0.6437, 0.547, 0.8206], ["O", 0.6409, 0.8, 0.6333], ["Si", 0.9729, 0.4198, 0.9359], ["Si", 0.0375, 0.1594, 0.7904], ["N", 0.6119, 0.9944, 0.6896], ["O", 0.1376, 0.4259, 0.7296], ["Si", 0.6957, 0.5486, 0.7742], ["N", 0.1319, 0.106, 0.4381], ["O", 0.1545, 0.2172, 0.9084], ["N", 0.1324, 0.9975, 0.7386], ["Si", 0.8476, 0.6585, 0.9105], ["O", 0.0298, 0.1673, 0.9731], ["O", 0.3404, 0.4846, 0.6034], ["Si", 0.8903, 0.3784, 0.7935], ["N", 0.7846, 0.5785, 0.6172], ["Si", 0.0213, 0.318, 0.6186], ["O", 0.5155, 0.9595, 0.6136], ["O", 0.4957, 0.7408, 0.5734], ["N", 0.5808, 0.7079, 0.8799], ["O", 0.2457, 0.0752, 0.8622], ["O", 0.6883, 0.4886, 0.4807], ["N", 0.0451, 0.0032, 0.9109], ["O", 0.7784, 0.4258, 0.7685], ["O", 0.3374, 0.3684, 0.8995], ["Si", 0.6526, 0.9577, 0.7942], ["Si", 0.2942, 0.7076, 0.6757], ["Si", 0.5414, 0.0854, 0.7209], ["Si", 0.0933, 0.5032, 0.6908], ["N", 0.2922, 0.4001, 0.5224], ["Si", 0.1187, 0.8423, 0.7302], ["O", 0.6445, 0.9664, 0.8454], ["O", 0.1541, 0.3171, 0.5917], ["Si", 0.8927, 0.2286, 0.8665], ["Si", 0.1013, 0.0274, 0.8634], ["O", 0.744, 0.7058, 0.9416], ["N", 0.6719, 0.4045, 0.5597], ["O", 0.9057, 0.3718, 0.5862], ["O", 0.3249, 0.007, 0.7917], ["O", 0.1653, 0.7683, 0.7701], ["O", 0.3593, 0.3419, 0.7418], ["O", 0.7374, 0.2398, 0.4538], ["O", 0.5967, 0.6345, 0.4213], ["Si", 0.2273, 0.3593, 0.76], ["O", 0.1214, 0.4179, 0.9409], ["O", 0.7941, 0.9618, 0.7802], ["O", 0.9294, 0.3173, 0.9049], ["Si", 0.3491, 0.8401, 0.4693], ["O", 0.0966, 0.5985, 0.4222], ["O", 0.582, 0.6033, 0.6651], ["O", 0.417, 0.9046, 0.4326], ["Si", 0.7739, 0.466, 0.5875], ["O", 0.5866, 0.8265, 0.7933], ["O", 0.9614, 0.1831, 0.6251], ["O", 0.8774, 0.8565, 0.523], ["Si", 0.4939, 0.8129, 0.6144], ["O", 0.2824, 0.6638, 0.544], ["Si", 0.1191, 0.5003, 0.8256], ["O", 0.7796, 0.5691, 0.8796], ["O", 0.2571, 0.9405, 0.4879], ["N", 0.4159, 0.9163, 0.9784], ["O", 0.0586, 0.2775, 0.5285], ["Si", 0.1245, 0.9991, 0.4776], ["Si", 0.9167, 0.2847, 0.5411], ["N", 0.9621, 0.8216, 0.7303], ["N", 0.0339, 0.0199, 0.7691], ["Al", 0.3563, 0.5245, 0.5547], ["O", 0.784, 0.1439, 0.8784], ["Si", 0.6383, 0.973, 0.6431], ["Si", 0.4431, 0.4245, 0.9282], ["O", 0.9831, 0.8325, 0.9689], ["O", 0.5847, 0.0611, 0.7676], ["Si", 0.6048, 0.4361, 0.5169], ["Si", 0.2659, 0.0699, 0.7531], ["Si", 0.0997, 0.7744, 0.8144], ["N", 0.0811, 0.5187, 0.5512], ["O", 0.86, 0.3685, 0.5085], ["O", 0.1426, 0.6455, 0.9839], ["O", 0.7545, 0.0389, 0.6206], ["O", 0.1839, 0.2062, 0.7716], ["Si", 0.5229, 0.6055, 0.7086], ["Si", 0.1396, 0.6524, 0.5479], ["Si", 0.6336, 0.5672, 0.868], ["Si", 0.7093, 0.6654, 0.6481], ["N", 0.5211, 0.3209, 0.4913], ["O", 0.335, 0.3055, 0.6654], ["Al", 0.5438, 0.8268, 0.8439], ["Si", 0.118, 0.1115, 0.9392], ["O", 0.1248, 0.4219, 0.866], ["Si", 0.1525, 0.3853, 0.5438], ["Si", 0.5893, 0.2447, 0.4519], ["O", 0.9921, 0.4817, 0.8025], ["Si", 0.8368, 0.4796, 0.4777], ["O", 0.2617, 0.7331, 0.4527], ["O", 0.9146, 0.3774, 0.9802], ["O", 0.2089, 0.5851, 0.6715], ["N", 0.5735, 0.5454, 0.747], ["O", 0.3989, 0.8757, 0.8533], ["Si", 0.6077, 0.7463, 0.9275], ["Si", 0.883, 0.6889, 0.7214], ["Si", 0.9926, 0.9021, 0.5461], ["O", 0.376, 0.764, 0.6393], ["Si", 0.5159, 0.0076, 0.9495], ["O", 0.9132, 0.7871, 0.8979], ["Si", 0.3722, 0.372, 0.48], ["O", 0.4066, 0.4888, 0.4502], ["O", 0.9555, 0.8073, 0.8089], ["O", 0.1301, 0.6436, 0.8349], ["O", 0.552, 0.4762, 0.8986], ["Si", 0.401, 0.254, 0.7043], ["N", 0.0794, 0.4026, 0.6539], ["O", 0.941, 0.5626, 0.9314], ["N", 0.8881, 0.4231, 0.4323], ["O", 0.2013, 0.8097, 0.6921], ["O", 0.3927, 0.6688, 0.7092], ["N", 0.1506, 0.8945, 0.8404], ["O", 0.019, 0.9243, 0.4519], ["O", 0.9599, 0.9655, 0.5888], ["O", 0.5958, 0.8939, 0.9287], ["Si", 0.535, 0.7071, 0.5282], ["Al", 0.6809, 0.0374, 0.8944], ["Si", 0.1929, 0.3562, 0.9026], ["O", 0.0785, 0.7818, 0.5552], ["O", 0.8004, 0.6522, 0.7601], ["O", 0.3623, 0.5168, 0.9563], ["O", 0.3033, 0.2724, 0.4527], ["O", 0.8429, 0.3267, 0.8351], ["N", 0.0105, 0.1426, 0.8407], ["Al", 0.8075, 0.746, 0.495], ["O", 0.983, 0.5877, 0.7062], ["N", 0.8058, 0.9875, 0.9408], ["O", 0.2283, 0.438, 0.8], ["Si", 0.932, 0.9047, 0.9293], ["O", 0.4516, 0.7854, 0.4984], ["O", 0.79, 0.7129, 0.6848], ["Si", 0.9243, 0.9026, 0.7726], ["O", 0.7679, 0.7909, 0.4472], ["O", 0.856, 0.1598, 0.5565], ["Si", 0.2942, 0.9579, 0.8364], ["O", 0.5005, 0.553, 0.5274], ["O", 0.8915, 0.6085, 0.4892], ["O", 0.2396, 0.0677, 0.9605], ["O", 0.5256, 0.6984, 0.9645], ["Al", 0.2507, 0.3943, 0.6325], ["O", 0.0669, 0.009, 0.5219], ["N", 0.5999, 0.0984, 0.9833], ["O", 0.54, 0.1086, 0.4435], ["N", 0.3742, 0.1042, 0.7203], ["O", 0.957, 0.2656, 0.7708], ["Si", 0.8793, 0.0844, 0.5988], ["O", 0.5479, 0.2324, 0.7064]]}, "structure_after_r2scan": {"lattice_angstrom": [[10.99, 0.0, 0.0], [0.0, 10.99, 0.0], [0.0, 0.0, 33.611]], "sites_fractional": [["Si", 0.0228, 0.0111, 0.4089], ["Si", 0.2205, 0.2137, 0.4135], ["Si", 0.9862, 0.5073, 0.4014], ["Si", 0.1994, 0.6979, 0.4079], ["Si", 0.484, 0.0082, 0.407], ["Si", 0.796, 0.2967, 0.4128], ["Si", 0.4883, 0.5303, 0.4103], ["Si", 0.7024, 0.7313, 0.4078], ["Ge", 0.1162, 0.3625, 0.3709], ["Si", 0.3576, 0.1244, 0.3674], ["Ge", 0.1151, 0.863, 0.3682], ["Si", 0.3587, 0.6254, 0.3662], ["Ge", 0.6051, 0.3656, 0.3787], ["Si", 0.8802, 0.1344, 0.3725], ["Ge", 0.615, 0.8833, 0.368], ["Si", 0.8557, 0.633, 0.367], ["Si", 0.9985, 0.2451, 0.3264], ["Ge", 0.2444, 0.9914, 0.326], ["Si", 0.9893, 0.7453, 0.3257], ["Ge", 0.2441, 0.4902, 0.3267], ["Si", 0.4936, 0.2463, 0.3289], ["Ge", 0.753, 0.005, 0.3286], ["Si", 0.4923, 0.7507, 0.327], ["Ge", 0.7427, 0.4945, 0.3278], ["Si", 0.1236, 0.1264, 0.2861], ["Si", 0.3764, 0.3736, 0.2861], ["Si", 0.1236, 0.6264, 0.2861], ["Si", 0.3764, 0.8736, 0.2861], ["Si", 0.6236, 0.1264, 0.2861], ["Si", 0.8764, 0.3736, 0.2861], ["Si", 0.6236, 0.6264, 0.2861], ["Si", 0.8764, 0.8736, 0.2861], ["Si", 0.9986, 0.0014, 0.2461], ["Si", 0.2514, 0.2486, 0.2461], ["Si", 0.9986, 0.5014, 0.2461], ["Si", 0.2514, 0.7486, 0.2461], ["Si", 0.4986, 0.0014, 0.2461], ["Si", 0.7514, 0.2486, 0.2461], ["Si", 0.4986, 0.5014, 0.2461], ["Si", 0.7514, 0.7486, 0.2461], ["Ge", 0.1236, 0.3736, 0.2053], ["Si", 0.3764, 0.1264, 0.2053], ["Ge", 0.1236, 0.8736, 0.2053], ["Si", 0.3764, 0.6264, 0.2053], ["Ge", 0.6236, 0.3736, 0.2053], ["Si", 0.8764, 0.1264, 0.2053], ["Ge", 0.6236, 0.8736, 0.2053], ["Si", 0.8764, 0.6264, 0.2053], ["Si", 0.9986, 0.2486, 0.1635], ["Ge", 0.2514, 0.0014, 0.1635], ["Si", 0.9986, 0.7486, 0.1635], ["Ge", 0.2514, 0.5014, 0.1635], ["Si", 0.4986, 0.2486, 0.1635], ["Ge", 0.7514, 0.0014, 0.1635], ["Si", 0.4986, 0.7486, 0.1635], ["Ge", 0.7514, 0.5014, 0.1635], ["Si", 0.1236, 0.1264, 0.1226], ["Si", 0.3764, 0.3736, 0.1226], ["Si", 0.1236, 0.6264, 0.1226], ["Si", 0.3764, 0.8736, 0.1226], ["Si", 0.6236, 0.1264, 0.1226], ["Si", 0.8764, 0.3736, 0.1226], ["Si", 0.6236, 0.6264, 0.1226], ["Si", 0.8764, 0.8736, 0.1226], ["Si", 0.9993, 0.0026, 0.0813], ["Si", 0.2536, 0.2507, 0.0825], ["Si", 0.0037, 0.4998, 0.0813], ["Si", 0.2503, 0.7518, 0.0851], ["Si", 0.5069, 0.0, 0.081], ["Si", 0.7484, 0.2493, 0.0846], ["Si", 0.5017, 0.501, 0.0807], ["Si", 0.7583, 0.744, 0.0814], ["Ge", 0.1381, 0.3789, 0.0391], ["Si", 0.3899, 0.142, 0.0426], ["Ge", 0.1337, 0.8768, 0.0424], ["Si", 0.381, 0.6442, 0.0438], ["Ge", 0.6365, 0.3743, 0.0407], ["Si", 0.8681, 0.1302, 0.0427], ["Ge", 0.6414, 0.873, 0.0392], ["Si", 0.8843, 0.6226, 0.0392], ["Si", 0.9876, 0.2624, 0.0059], ["Ge", 0.2869, 0.9942, 0.0047], ["Si", 0.0354, 0.7342, 0.0013], ["Ge", 0.256, 0.536, 0.9982], ["Si", 0.5322, 0.2338, 0.9974], ["Ge", 0.7493, 0.0177, 0.9923], ["Si", 0.4813, 0.7845, 0.0013], ["Ge", 0.7554, 0.5004, 0.994], ["O", 0.6653, 0.7126, 0.5211], ["O", 0.5239, 0.0836, 0.9104], ["O", 0.4913, 0.3157, 0.9586], ["O", 0.638, 0.5424, 0.8213], ["O", 0.6296, 0.7918, 0.633], ["Si", 0.9703, 0.4168, 0.9353], ["Si", 0.0283, 0.154, 0.7899], ["N", 0.6009, 0.9875, 0.6882], ["O", 0.1253, 0.4116, 0.7267], ["Si", 0.6877, 0.5425, 0.7751], ["N", 0.1271, 0.1049, 0.4357], ["O", 0.1513, 0.2121, 0.9077], ["N", 0.1221, 0.9919, 0.7375], ["Si", 0.8451, 0.6564, 0.9104], ["O", 0.032, 0.1617, 0.9738], ["O", 0.3274, 0.4782, 0.6014], ["Si", 0.8813, 0.372, 0.7936], ["N", 0.7699, 0.5713, 0.6172], ["Si", 0.0104, 0.3144, 0.6168], ["O", 0.5042, 0.9509, 0.6123], ["O", 0.4846, 0.7323, 0.5732], ["N", 0.5771, 0.7052, 0.8803], ["O", 0.2398, 0.0703, 0.8605], ["O", 0.6787, 0.4861, 0.4787], ["N", 0.0404, 0.9999, 0.9105], ["O", 0.7696, 0.4197, 0.7683], ["O", 0.335, 0.3646, 0.8991], ["Si", 0.6436, 0.9541, 0.7943], ["Si", 0.2845, 0.7015, 0.6762], ["Si", 0.5309, 0.0783, 0.7198], ["Si", 0.0831, 0.497, 0.6898], ["N", 0.2825, 0.3969, 0.5199], ["Si", 0.1075, 0.8369, 0.7296], ["O", 0.6369, 0.9642, 0.8452], ["O", 0.1428, 0.311, 0.5896], ["Si", 0.8872, 0.224, 0.8667], ["Si", 0.0953, 0.023, 0.8632], ["O", 0.7417, 0.7031, 0.9415], ["N", 0.6638, 0.401, 0.5573], ["O", 0.8956, 0.3696, 0.5844], ["O", 0.3157, 0.0007, 0.7904], ["O", 0.1534, 0.7621, 0.7691], ["O", 0.3485, 0.3355, 0.7389], ["O", 0.7337, 0.2344, 0.4538], ["O", 0.5925, 0.6337, 0.42], ["Si", 0.2175, 0.3524, 0.758], ["O", 0.1187, 0.4153, 0.939], ["O", 0.7849, 0.9589, 0.7798], ["O", 0.9258, 0.3152, 0.9038], ["Si", 0.344, 0.8387, 0.4679], ["O", 0.0933, 0.5979, 0.4204], ["O", 0.5697, 0.5976, 0.6662], ["O", 0.4169, 0.8999, 0.4316], ["Si", 0.7613, 0.4612, 0.5868], ["O", 0.5801, 0.8219, 0.7934], ["O", 0.948, 0.1805, 0.6232], ["O", 0.8657, 0.8601, 0.5205], ["Si", 0.4832, 0.8043, 0.6142], ["O", 0.27, 0.6601, 0.543], ["Si", 0.1122, 0.4944, 0.8244], ["O", 0.776, 0.5677, 0.8793], ["O", 0.2519, 0.941, 0.4851], ["N", 0.414, 0.9122, 0.9792], ["O", 0.0475, 0.273, 0.5262], ["Si", 0.1187, 0.9985, 0.4753], ["Si", 0.9059, 0.2835, 0.5393], ["N", 0.9507, 0.8168, 0.7294], ["N", 0.0233, 0.0162, 0.7674], ["Al", 0.3446, 0.521, 0.5532], ["O", 0.7808, 0.1366, 0.8785], ["Si", 0.6266, 0.9676, 0.6417], ["Si", 0.4388, 0.4206, 0.9288], ["O", 0.9801, 0.8273, 0.9682], ["O", 0.5747, 0.0549, 0.7663], ["Si", 0.5957, 0.4346, 0.5151], ["Si", 0.2557, 0.0634, 0.7523], ["Si", 0.09, 0.7693, 0.814], ["N", 0.071, 0.5133, 0.5484], ["O", 0.8528, 0.3696, 0.5068], ["O", 0.1392, 0.6431, 0.9829], ["O", 0.7413, 0.0329, 0.6178], ["O", 0.1753, 0.2008, 0.7704], ["Si", 0.5131, 0.602, 0.7102], ["Si", 0.127, 0.6484, 0.5464], ["Si", 0.6295, 0.5639, 0.8689], ["Si", 0.6967, 0.6582, 0.6489], ["N", 0.5134, 0.3191, 0.4893], ["O", 0.3237, 0.2959, 0.6629], ["Al", 0.5383, 0.8231, 0.8443], ["Si", 0.1163, 0.1065, 0.9389], ["O", 0.1248, 0.4114, 0.8634], ["Si", 0.1425, 0.3798, 0.5418], ["Si", 0.5865, 0.2398, 0.4524], ["O", 0.9834, 0.4754, 0.8021], ["Si", 0.8276, 0.4798, 0.476], ["O", 0.2583, 0.731, 0.4512], ["O", 0.9158, 0.3719, 0.9792], ["O", 0.2007, 0.5788, 0.672], ["N", 0.5647, 0.5395, 0.748], ["O", 0.3915, 0.8689, 0.8516], ["Si", 0.6052, 0.7437, 0.928], ["Si", 0.8731, 0.6828, 0.7213], ["Si", 0.9826, 0.9018, 0.5436], ["O", 0.3655, 0.7559, 0.6391], ["Si", 0.5131, 0.004, 0.9506], ["O", 0.9084, 0.7854, 0.8971], ["Si", 0.3644, 0.3711, 0.4778], ["O", 0.4018, 0.4881, 0.4486], ["O", 0.9459, 0.8026, 0.808], ["O", 0.1212, 0.6378, 0.8338], ["O", 0.5481, 0.4729, 0.899], ["Si", 0.3893, 0.2453, 0.7021], ["N", 0.0693, 0.4022, 0.6509], ["O", 0.9394, 0.5598, 0.9302], ["N", 0.8799, 0.4218, 0.4308], ["O", 0.1909, 0.8043, 0.6914], ["O", 0.3834, 0.6665, 0.7099], ["N", 0.1424, 0.8898, 0.8392], ["O", 0.0128, 0.9239, 0.4498], ["O", 0.9494, 0.9652, 0.5863], ["O", 0.5935, 0.891, 0.929], ["Si", 0.5254, 0.7036, 0.5278], ["Al", 0.6759, 0.0331, 0.8954], ["Si", 0.1904, 0.3509, 0.9018], ["O", 0.0644, 0.7779, 0.5521], ["O", 0.7916, 0.6455, 0.7599], ["O", 0.3576, 0.5124, 0.9565], ["O", 0.3001, 0.271, 0.4499], ["O", 0.8336, 0.3193, 0.8348], ["N", 0.0042, 0.1379, 0.84], ["Al", 0.7962, 0.7465, 0.4939], ["O", 0.9738, 0.5824, 0.7054], ["N", 0.8014, 0.9839, 0.9411], ["O", 0.2194, 0.4382, 0.7962], ["Si", 0.9275, 0.9015, 0.9294], ["O", 0.4426, 0.7846, 0.4986], ["O", 0.7789, 0.706, 0.6849], ["Si", 0.9145, 0.8986, 0.7721], ["O", 0.7554, 0.794, 0.4467], ["O", 0.843, 0.159, 0.5546], ["Si", 0.2865, 0.9518, 0.8354], ["O", 0.4901, 0.5499, 0.5259], ["O", 0.8803, 0.61, 0.4868], ["O", 0.2395, 0.0597, 0.9587], ["O", 0.5232, 0.695, 0.9646], ["Al", 0.2394, 0.3868, 0.6306], ["O", 0.061, 0.006, 0.5198], ["N", 0.5981, 0.0976, 0.9831], ["O", 0.5342, 0.1085, 0.4409], ["N", 0.3634, 0.0967, 0.7189], ["O", 0.9485, 0.2605, 0.7702], ["Si", 0.8663, 0.0819, 0.5966], ["O", 0.5363, 0.224, 0.7039]]}, "definitions": "The barrier for holes is the channel's valence edge less the insulator's, and that for electrons is the insulator's conduction edge less the channel's. By our own rule, the glass's valence edge passes over one filled level for every 20 anions, which in oxides usually puts it 0.2 to 0.7 eV under the highest, and with nitrogen can put it further. Its conduction edge passes over up to as many empty levels that are spread over fewer than ten atoms.", "notes_on_the_results": {"why_null": "Most of this design's stacks have no gap, so charge can cross their interfaces and pin the line-up. The mean barriers are left null, as are those of each stack with no gap."}, "run_times": ["r²SCAN and HSE06 on the channel's crystal in our DFT code (8 atoms): 120 s on 16 vCPUs (Intel Xeon).", "melt, quench and vibrations of the glass with PET-MAD, 6 runs (119 atoms): 1,418 to 2,712 s each on 4 vCPUs (AMD EPYC, Intel Xeon).", "r²SCAN relaxation of the glass in our DFT code, 6 runs (119 atoms): 96 to 355 s each on 16 vCPUs (AMD EPYC, Intel Xeon).", "levels of the glass in our DFT code, once with HSE06 and twice with dielectric-dependent PBE0, 6 runs (119 atoms): 161 to 348 s each on 16 vCPUs (AMD EPYC, Intel Xeon).", "melt and quench of the insulator on the channel with PET-MAD, 10 runs (241 atoms): 651 to 1,617 s each on 16 vCPUs (AMD EPYC, Intel Xeon).", "r²SCAN relaxation of the stack in our DFT code, 10 runs (241 atoms): 133 to 693 s each on 16 vCPUs (Intel Xeon)."]}